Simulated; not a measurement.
{"formula": "LiBaSF", "space_group": "P4/nmm", "property": "refractive index and optical absorption", "method": {"name": "r²SCAN by independent particles, moved to HSE06's gap, without excitons, local fields, phonons or spin–orbit coupling", "program": "dft", "known_error": "In our tests on 54 crystals with direct gaps over 1.2 eV, it missed the refractive index measured below the gap by 3% on average, while Abbe numbers were about a quarter too high, and absorption near the edge was often only half the measured."}, "notes": ["The remaining notes are on the crystal's structure and ground state.", "The gap in r²SCAN is typically 20 to 30% too narrow, by our tests."], "structure": {"origin_choice": 2, "cell": {"a": 4.177, "c": 9.135}, "sites": [["Li", "2a", 0.75, 0.25, 0], ["Ba", "2c", 0.25, 0.25, 0.3264], ["S", "2c", 0.25, 0.25, 0.8521], ["F", "2b", 0.75, 0.25, 0.5]], "relaxed_in": "r²SCAN", "starting_structure": "a calculated one from the Alexandria database"}, "values": {"refractive_index_at_long_wavelengths": 1.91, "electronic_permittivity": 3.66, "refractive_index_at_589_nm": 1.96, "refractive_index_at_589_nm_by_polarisation": {"across c": 1.97, "along c": 1.94}, "birefringence_at_long_wavelengths": 0.026, "birefringence_at_589_nm": 0.028, "abbe_number": 26, "onset_of_direct_absorption_at_1_per_μm_eV": 4.72, "onset_above_band_gap_eV": 0.1, "onset_of_direct_absorption_at_10_per_μm_eV": 5.47, "direct_absorption_at_589_nm_per_μm": 0, "efficiency_of_an_ideal_solar_cell_0.5_μm_thick_by_direct_absorption_percent": 0.0}, "ground_state": {"method": "r²SCAN", "program": "dft", "energy_above_hull_meV_per_atom": 36, "magnetic_order": "none"}, "notes_on_the_results": {"notes": ["Every transition is moved up by 0.54 eV, which makes the least direct gap 4.62 eV, as in HSE06. That is also its band gap.", "The transition across r²SCAN's least direct gap, at Γ, is forbidden or nearly so: its Kane energy 2|p|²/m is under 0.01 eV. The first transition at that point whose mean Kane energy is 1 eV or more lies 0.69 eV higher.", "Some polarisation reaches 1 per μm at 4.71 eV, and at 5.12 eV all of them do, a spread of 0.41 eV. By axis, it is first reached at 4.71 eV across c and 5.12 eV along c.", "Up to 12 eV, the mean ε₂, smoothed by 0.1 eV, has peaks of 7.2 at 6.5 eV, 5.3 at 7.6 eV, 3.2 at 9.3 eV and 2.9 at 10.0 eV.", "The onsets share the error of HSE06's gap. In our tests on crystals other than halides to which it gave 4 to 6 eV, HSE06 missed 14 measured band gaps by 0.4 eV on average, nearly always too narrow, and 28 edges of absorption by as much, either way."]}, "run_times": {"this_property": ["HSE06 single point with band energies (8 atoms, 36 k-points, bands at 2 k-points): 6 s on 16 vCPUs (AMD EPYC).", "r²SCAN single point with independent-particle optics (8 atoms, 100 k-points, 50-point k-mesh for the optics, 68 bands, k·p interpolation between the k-points): 64 s on 4 vCPUs (Intel Xeon).", "r²SCAN single point with independent-particle optics (8 atoms, 100 k-points, 1 k-point for the optics, 27 empty bands): 18 s on 4 vCPUs (Intel Xeon).", "Together these used 7.1 vCPU-minutes."]}}